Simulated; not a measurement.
{"formula": "Tl3Sc3USe8", "space_group": "R-3m", "property": "Bader charges", "method": {"name": "r²SCAN+rVV10, with Bader's analysis of the density", "program": "our DFT code", "known_error": "In our tests on over 100 crystals, our DFT code's and VASP's mean charges of an element differed by 0.01 e in the median, and by about 0.3 e at most, in perchlorates, where our DFT code's match a calculation with all the electrons."}, "notes": ["Sites are numbered by element in the order of the structure's list, and are given only where an element's atoms differ by 0.05 e or more.", "A Bader charge is not an oxidation state: in a salt it's usually smaller, and in an alloy it also counts how the atoms share the space.", "Our own script averages the atoms' charges, and gives any maximum of the density on a bond between two like atoms of a non-metal or metalloid to those atoms.", "The values leave out spin–orbit coupling.", "The remaining notes are on the crystal's structure and ground state.", "A partly filled 5f shell has several states in r²SCAN, and a calculation can end in one that is up to 0.1 eV per atom above the lowest, with another gap and another ranking of the magnetic orders.", "The ground state's moments on uranium are the spins alone, without the orbital moments that spin–orbit coupling brings. The real moments on uranium, and their order, may be quite different, or they may vanish.", "r²SCAN puts the filled 5f levels of uranium too high and the empty ones too low, so the real gap may be much wider than r²SCAN's.", "r²SCAN+rVV10 can choose the wrong magnetic order, or give one to a crystal that really has none."], "caution": "The crystal's structure or ground state is in some doubt; see the notes after the results.", "structure": {"cell": {"a": 7.925, "c": 22.997}, "sites": [["Tl", "9d", 0.5, 0, 0.5], ["Sc", "9e", 0.5, 0, 0], ["U", "3a", 0, 0, 0], ["Se", "6c", 0, 0, 0.2684], ["Se", "18h", 0.1603, 0.8397, 0.5997]], "relaxed_in": "r²SCAN+rVV10", "starting_structure": "a calculated one from the Alexandria database"}, "values": {"mean_charges_e": {"Tl": 0.59, "Sc": 1.8, "U": 1.96, "Se": -1.14}, "charges_of_unlike_sites_e": {"Se1": -1.19, "Se2": -1.12}, "mean_basin_volumes_Å3": {"Tl": 30.6, "Sc": 10.9, "U": 20.4, "Se": 33.4}}, "ground_state": {"method": "r²SCAN+rVV10", "program": "our DFT code", "energy_above_hull_meV_per_atom": 15, "magnetic_order": "antiferromagnetic", "kind_of_order_is_decided_in_this_method": false}, "notes_on_the_results": {"notes": ["The remaining notes are on the crystal's structure and ground state.", "The magnetic order is undecided, since the states that were compared may fill their orbitals differently.", "A distortion to a lower symmetry strains the crystal by up to 0.3%, which is averaged out in the structure that is given.", "The ground state's band edges weren't searched for again with spin–orbit coupling, so its gap with that may be too wide."]}, "run_times": {"this_property": ["Our DFT code, r²SCAN+rVV10 single point with Bader charges, with its SCF unconverged (30 atoms, 60 k-points, spin-polarised): 9.5 min on 16 vCPUs (Intel Xeon).", "Our DFT code, r²SCAN+rVV10 single point with Bader charges (30 atoms, 60 k-points, spin-polarised): 27 min on 32 vCPUs (Intel Xeon).", "Together these used 17 vCPU-hours."]}}